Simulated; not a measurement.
{"formula": "Sc3Fe4Ge2Si2", "space_group": "Immm", "property": "relaxed structure and formation energy", "method": {"name": "r²SCAN", "program": "dft", "known_error": "On magnetic metals in our tests, it missed measured formation enthalpies by 0.08 eV per atom and volumes by 2% on average. Its competing phases and elements may have used any of our builds. Put on one zero, their energies agreed within 0.13 meV per atom in nine of ten, but about one magnetic run in fifty ended in another state."}, "notes": ["A learned potential took the relaxation's first steps, and DFT finished it. No distortion of lower symmetry was looked for, except any that an order of spins or orbitals brings, so the crystal may be unstable against one.", "The hull is built from a list of measured and predicted phases of these elements, in the same method. Most of those were relaxed by a learned potential and then loosely by DFT, which in a few left the potential's cell as it was.", "In our tests the cohesive energies of 22 transition metals missed by 0.4 eV per atom on average, and a compound carries its elements' errors in proportion.", "The states at the Fermi level are averaged over about 0.1 eV.", "A label such as Sc1 counts that element's sites, in the structure's order.", "Our list of phases has no other structure of this formula, so none was compared.", "r²SCAN puts the magnetic metals Cr, Fe and Co too low in energy beside many of their compounds, so one that has been made can seem unstable, most of all where that element is among its competing phases. In our tests, the formation energies of CoSb, Co₂P, Zr₂Co, HfCo₂, FeGe, FeSi and Cr₃Si lay about 0.1 to 0.2 eV per atom above measured ones, but those of Pt's alloys with Cr or Fe (CrPt₃, FePt, FePt₃ and Fe₃Pt) lay about as far below.", "r²SCAN can give a metal moments that are too large, or that the real one lacks, and can choose the wrong order."], "caution": "Some of these results are doubtful; see the notes after them.", "structure": {"cell": {"a": 3.96, "b": 6.625, "c": 12.831}, "sites": [["Sc", "2a", 0, 0, 0], ["Sc", "4j", 0.5, 0, 0.3749], ["Fe", "8l", 0, 0.3176, 0.3193], ["Ge", "4h", 0, 0.1977, 0.5], ["Si", "4i", 0, 0, 0.2245]], "relaxed_in": "r²SCAN", "before_relaxation": {"source": "a calculated one from the Open Quantum Materials Database", "space_group": "Immm", "cell": {"a": 3.86, "b": 6.669, "c": 12.821}, "sites": [["Sc", "2a", 0, 0, 0], ["Sc", "4j", 0.5, 0, 0.375], ["Fe", "8l", 0, 0.3098, 0.3164], ["Ge", "4h", 0, 0.1982, 0.5], ["Si", "4i", 0, 0, 0.2221]]}}, "values": {"formation_energy_eV_per_atom": -0.566, "energy_above_hull_meV_per_atom": 23, "cohesive_energy_eV_per_atom": 4.91, "band_gap_eV": 0.0, "states_at_fermi_level_per_eV_per_atom": 0.62, "unenhanced_sommerfeld_coefficient_mJ_per_K2_per_mol_of_atoms": 1.46, "density_g_per_cm3": 5.52, "volume_Å3_per_atom": 15.3, "magnetic_order": "antiferromagnetic", "kind_of_order_is_decided_in_this_method": true, "net_moment_μB_per_formula_unit": 0.0, "dimensions_of_bonding": 3, "is_polar": false, "nearest_neighbours_Å": {"Fe–Si": 2.39, "Fe–Ge": 2.45, "Sc–Si": 2.77, "Sc–Ge": 2.82}, "neighbours": {"Sc1": "4 Ge at 2.82 Å, 2 Si at 2.88 Å, 8 Fe at 3.28 Å and 4 Sc at 3.68 Å", "Sc2": "2 Si at 2.77 Å, 6 Fe (2 at 2.77 and 4 at 2.98 Å), 4 Ge at 2.87 Å and 3 Sc (1 at 3.21 and 2 at 3.68 Å) [2 more Si at 3.55 Å]", "Fe": "3 Si (2 at 2.39 and 1 at 2.43 Å), 3 Fe (1 at 2.42 and 2 at 2.81 Å), 1 Ge at 2.45 Å and 5 Sc (1 at 2.77, 2 at 2.98 and 2 at 3.28 Å)", "Ge": "2 Fe at 2.45 Å, 1 Ge at 2.62 Å and 6 Sc (2 at 2.82 and 4 at 2.87 Å)", "Si": "6 Fe (4 at 2.39 and 2 at 2.43 Å) and 3 Sc (2 at 2.77 and 1 at 2.88 Å)"}, "shortest_distances_of_other_pairs_Å": {"Ge–Si": 3.77, "Si–Si": 3.91}, "lowest_mixture_of_other_formulas": [{"formula": "ScFe2Si2", "space_group": "Pbcm", "share_of_atoms": 0.372, "formation_energy_eV_per_atom": -0.567, "structure_is_from": "the Materials Project"}, {"formula": "Fe13Si2", "space_group": "C2/m", "share_of_atoms": 0.248, "formation_energy_eV_per_atom": -0.133, "structure_is_by_analogy": true}, {"formula": "ScGe", "space_group": "Cmcm", "share_of_atoms": 0.231, "formation_energy_eV_per_atom": -0.895, "structure_is_from": "the Materials Project"}, {"formula": "Sc5Ge4", "space_group": "Pnma", "share_of_atoms": 0.149, "formation_energy_eV_per_atom": -0.927, "structure_is_from": "the Materials Project"}], "energy_above_that_mixture_meV_per_atom": 23}, "notes_on_the_results": {"notes": ["The formation energy is relative to hcp Sc (ferromagnetic in r²SCAN, unlike the real metal; the moments lower that metal by about 40 meV per Sc atom), ferromagnetic bcc Fe, diamond Ge and diamond Si.", "In its magnetic order, a distortion shifts atoms by up to 0.02 Å, which is averaged out in the structure that is given."]}, "run_times": {"relaxation_and_ground_state": ["The learned potential PET-OMat, first guess at the structure, which DFT may not use (11 atoms): 13 s on 4 vCPUs (AMD EPYC).", "r²SCAN single point, 2 runs (11 atoms): 10 s (300 k-points, light settings) and 11 s (72 k-points, spin-polarised) on 4 vCPUs (AMD EPYC).", "r²SCAN single point, 23 runs (spin-polarised): from 9 s (11 atoms, 300 k-points, light settings) to 48 s (22 atoms, 256 k-points) on 16 vCPUs (AMD EPYC), summing to 7.7 min.", "r²SCAN relaxation, 6 runs (spin-polarised): from 14 s (11 atoms, 240 k-points, 7 steps) to 52 s (22 atoms, 5×5×5 k-mesh, 7 steps) on 16 vCPUs (AMD EPYC), summing to 4.0 min.", "r²SCAN single point (22 atoms, 150 k-points, spin-polarised, light settings): 31 s on 16 vCPUs (AMD EPYC).", "r²SCAN single point with band energies (22 atoms, 256 k-points, bands at 241 k-points, spin-polarised): 2.1 min on 16 vCPUs (AMD EPYC).", "Together these used 3.9 vCPU-hours."]}}